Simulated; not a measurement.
{"formula": "HfZrO4", "space_group": "P2_1", "property": "point defect", "of": {"defect": "O vacancy", "site": ["O", "2a", 0.428, 0.1387, 0.3662]}, "method": {"name": "DD-RSH-CAM supercell at one k-point, with the atoms relaxed from where r²SCAN left them after a search in PBEsol, and corrected for its size, with r²SCAN's changes of energy in a larger supercell of 192 atoms", "program": "VASP 6.6.1, with our DFT code for the band gap and the permittivities, and pydefect 0.10.1 for the correction", "known_error": "Seven anion vacancies' levels were 0.2 eV from measured ones on average; those tests had no larger supercell and no relaxation in the hybrid."}, "notes": ["The study in r²SCAN has these doubts. A charge more negative than −2 would be unusual for this defect, and isn't counted. Its last electrons may be trapped on the host's atoms beside it. Whether a charge more negative than −2 is stable isn't known, since that turns on an energy that this method can't give. The hybrid started only from its structures, so a level beside a charge of −3 isn't settled here either.", "An element's sites are numbered in the order in which the structure lists them.", "The remaining notes are on the crystal's structure and ground state.", "The gap in r²SCAN is typically 20 to 30% too narrow, by our tests."], "structure": {"cell": {"a": 5.051, "b": 5.078, "c": 5.267, "beta": 90.03}, "sites": [["Hf", "2a", 0.2324, 0, 0.032], ["Zr", "2a", 0.2341, 0.5011, 0.4687], ["O", "2a", 0.0367, 0.2498, 0.7327], ["O", "2a", 0.0386, 0.7501, 0.7709], ["O", "2a", 0.428, 0.1387, 0.3662], ["O", "2a", 0.4338, 0.6433, 0.133]], "relaxed_in": "r²SCAN", "starting_structure": "an ordered model of a disordered alloy, made by putting other elements into a structure from the Materials Project or the Crystallography Open Database and relaxing it with the learned potential PET-OMat"}, "values": {"host_band_gap_eV": 6.74, "stable_charges": [2, 1, 0, -2], "further_charges_may_be_stable": true, "transition_levels": [{"charges": "+2/+1", "above_valence_band_eV": 4.25, "below_conduction_band_eV": 2.48}, {"charges": "+1/0", "above_valence_band_eV": 4.76, "below_conduction_band_eV": 1.98}, {"charges": "0/-2", "above_valence_band_eV": 5.73, "below_conduction_band_eV": 1.01}], "capture_of_a_carrier": {"charge_before": 1, "captures": "hole", "zero_phonon_line_eV": 4.25, "relaxation_energy_eV": 1.08, "mean_phonon_energy_meV": 54, "huang_rhys_factor": 20.2, "classical_barrier_to_nonradiative_capture_eV": 2.33, "emission_peak_if_radiative_eV": 3.17, "emission_width_at_300_K_eV": 0.64}}, "ground_state": {"method": "r²SCAN", "program": "our DFT code", "energy_above_hull_meV_per_atom": 19, "magnetic_order": "none"}, "notes_on_the_results": {"notes": ["Charges from +2 to −4 were calculated, in a supercell of 96 atoms whose images lie 10.5 Å apart. There, at one mean-value k-point, away from Γ, VASP relaxed 37 defect structures with PBEsol, and then, with r²SCAN, the best at each charge that the defect held. A relaxation stops, often at its first step in the second functional, once it is predicted to gain under 4 meV more in the first or 8 meV in the second, and that gain is counted. One that runs out of steps may have up to 50 meV left. The size correction (after Kumagai and Oba) uses a static permittivity of 20 to 26 by axis. Each of three sites of O had its own search through the charges. The numbers here are for the site O3, on which the defect costs least in r²SCAN, to within 0.1 eV, in mid-gap. Of the four sites that O has, only three were calculated.", "VASP then relaxed the perfect cell and seven of the defect's structures in DD-RSH-CAM, on the same lattice. The perfect cell's atoms moved by up to 0.06 Å, which gained 0.19 eV, and the defect's structures were given the same moves beforehand. The valence-band top is the perfect cell's highest level, moved by r²SCAN's step from its k-point to the true top. The gap of 6.74 eV is DD-RSH-CAM's by our DFT code on r²SCAN's structure, plus the 0.06 eV by which relaxing widened it at the cell's k-point. These values leave out spin–orbit coupling, which narrows the ground state's gap by 0.03 eV. DD-RSH-CAM's share of exact exchange falls from 100% at short range to 20% at long range, which is the inverse of the crystal's electronic permittivity, and is half way between at 0.3 Å. Where a band edge is made of d levels whose shell isn't full, DD-RSH-CAM's gap can be far too wide: by 1 to 3 eV in the monoxides from MnO to NiO (Liu et al., 2020, J. Phys.: Condens. Matter 32, 015502). In our tests it is 0.7 eV too wide in TiO₂, whose shell is empty, and in LiCoO₂, whose cobalt has no moment, it is 6.5 eV where HSE06 gives 4.2.", "With r²SCAN, VASP also relaxed the states that are stable or nearly so in a larger supercell, of 192 atoms whose images lie 14.3 Å apart, and corrected them likewise. That changed their energies by −0.02 eV at +2, 0.00 eV at +1, +0.01 eV at 0, +0.03 eV at −1, +0.06 eV at −2, +0.18 eV at −3 and +0.21 eV at −4. DD-RSH-CAM wasn't run in that cell, and its energies at those charges are given the same changes. A still larger cell might move a level by up to as much again, either way.", "As the Fermi level rises through the gap, the defect's charge seems to go from +2 to +1, then 0, then −2, then −3, then −4. (+2/+1) lies 4.25 eV above the valence-band top and 2.48 eV below the conduction-band bottom. (+1/0) lies 4.76 eV above the valence-band top and 1.98 eV below the conduction-band bottom. (0/−2) lies 5.73 eV above the valence-band top and 1.01 eV below the conduction-band bottom. It takes more than one electron at once, but there the charge −1 lies 0.00 eV higher, so near that a negative U isn't shown. (−2/−3) isn't settled, and came out 5.88 eV above the valence-band top and 0.85 eV below the conduction-band bottom. (−3/−4) isn't settled, and came out 6.03 eV above the valence-band top and 0.70 eV below the conduction-band bottom.", "Counting from the valence-band top, the study from r²SCAN's energies, in HSE06's gap of 5.7 eV, has (+2/+1) at 3.52 eV; (+1/0) at 4.04 eV; (0/−1) at 4.91 eV; (−1/−2) at 4.98 eV; (−2/−3) at 5.11 eV; (−3/−4) at 5.39 eV. That puts (+2/+1) 2.19 eV, (+1/0) 1.66 eV, (0/−1) 0.80 eV, (−1/−2) 0.72 eV, (−2/−3) 0.59 eV and (−3/−4) 0.31 eV below HSE06's conduction-band bottom. Not all of that study's levels are settled.", "At a charge of +2, its 2 nearest Zr (at first 2.04 to 2.12 Å away) move about 0.25 Å outwards, and its nearest Hf (at first 2.15 Å away) moves about 0.2 Å outwards. At a charge of +1, with one unpaired electron and 67% of the atoms' spin on two Zr and one Hf, its 2 nearest Zr (at first 2.04 to 2.12 Å away) move about 0.1 Å outwards, and its nearest Hf (at first 2.15 Å away) moves about 0.15 Å outwards. At a charge of 0, its 2 nearest Zr (at first 2.04 to 2.12 Å away) move by under 0.05 Å on average, and its nearest Hf (at first 2.15 Å away) moves about 0.05 Å outwards. At a charge of −2, its 2 nearest Zr (at first 2.04 to 2.12 Å away) move about 0.2 Å inwards, and its nearest Hf (at first 2.15 Å away) moves about 0.05 Å inwards. At a charge of −3, with one unpaired electron and 73% of the atoms' spin on two Zr, its 2 nearest Zr (at first 2.04 to 2.12 Å away) move by 0.2 to 0.5 Å inwards, and its nearest Hf (at first 2.15 Å away) moves about 0.05 Å inwards.", "The defect's own relaxation in DD-RSH-CAM gained 0.03 eV at +2, 0.01 eV at +1, 0.02 eV at 0, 0.04 eV at −1, 0.05 eV at −2, 0.06 eV at −3 and 0.13 eV at −4.", "At a charge of +1 the defect can capture a hole from the valence-band top, which frees 4.25 eV. The atoms then move, by 2.7 amu^½ Å in mass-weighted distance, and give 1.08 eV to phonons, so the emission peaks at 3.17 eV. Of that relaxation, 0.29 eV is the correction for the cell's size, mostly for the ions' polarisation beyond it. The motion and its forces are only those within the cell. By the forces that set off that motion, the phonons' mean energy is 54 meV, and so the Huang–Rhys factor is 20. That makes the band 0.57 eV wide at half its height in the cold, and 0.64 eV at 300 K. The two states' parabolas cross 2.3 eV up, which is the classical barrier to capture without light. Any error in DD-RSH-CAM's gap passes into these energies. Stiff modes rule the phonons' mean energy, so the Huang–Rhys factor is a lower bound. This hybrid's light wasn't checked against measurement.", "The levels on the other sites are only for information, and are from r²SCAN's energies in the first supercell, counted from HSE06's valence-band top. On O1 it costs 0.02 eV less in mid-gap, and has (+2/+1) at 3.49 eV; (+1/0) at 3.80 eV; (0/−1) at 4.99 eV; (−1/−2) at 5.27 eV. On O2 it costs 0.06 eV more in mid-gap, and has (+2/+1) at 3.59 eV; (+1/0) at 3.75 eV; (0/−1) at 4.93 eV; (−1/−2) at 5.22 eV. Another site is within 0.1 eV of the cheapest somewhere in the gap, and its donor level may differ from the reported site's by over 0.25 eV, so the real crystal may have both sites' levels."]}, "run_times": {"this_property": ["Our DFT code, r²SCAN DFPT permittivity and Born charges with their ground state (12 atoms, 90 k-points, 90-point k-mesh for the density and further k-points of its own for the field's response): 8 s on 16 vCPUs (AMD EPYC).", "Our DFT code, RPA@r²SCAN dielectric matrix at one q-point with its ground state (12 atoms, 4 k-points, 1,213 empty bands, 150 eV screening cutoff): 12 s on 16 vCPUs (AMD EPYC).", "Our DFT code, DD-RSH-CAM single point (12 atoms, 36 k-points): 28 s on 16 vCPUs (Intel Xeon).", "Our DFT code, DD-RSH-CAM's screened stand-in single point with band energies (12 atoms, 36 k-points, bands at 9 k-points): 82 s on 16 vCPUs (AMD EPYC).", "Our DFT code, r²SCAN single point (12 atoms, 90 k-points): 17 s on 4 vCPUs (Intel Xeon Platinum 8488C).", "Our DFT code, HSE06 single point with band energies (12 atoms, 36 k-points, bands at 9 k-points): 2.0 min on 16 vCPUs (AMD EPYC).", "Our DFT code, r²SCAN single point with band energies (12 atoms, 128 k-points, bands at 4 k-points): 21 s on 4 vCPUs (Intel Xeon).", "Our DFT code, r²SCAN DFPT Γ-point phonons, permittivity and Born charges with their ground state (12 atoms, 90 k-points, 90-point k-mesh for the density and further k-points of its own for the field's response): 1.8 min on 4 vCPUs (Intel Xeon 6975P-C).", "pydefect, finite-size charge corrections, 59 runs: 2 to 4 s each on 4 vCPUs, summing to 2.5 min.", "Its runs, timed or not, include those on the perfect crystal, and the semilocal search for the defect's structures."]}}